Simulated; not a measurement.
{"formula": "Rb2KInF6", "space_group": "P2_1/c", "property": "Seebeck coefficient against doping and temperature", "of": {"carriers": "holes"}, "method": {"name": "Boltzmann equation at a constant relaxation time, on r²SCAN's bands with spin–orbit coupling", "program": "The DFT code and BoltzTraP2 26.3.1", "known_error": "In our only tests with gaps over 1 eV in r²SCAN, on three oxides and TiCoSb, whose gaps reach 2.2 eV, it fell short of all 14 measured coefficients, typically by a third. Our checks add no k-points between the lines that a note describes, so a value can occasionally be off by several times what they show, above all where many bands cross near an edge, as in a supercell."}, "notes": ["Each mass is that of one parabolic band with as many holes and the same conductivity or Seebeck coefficient.", "The values without an axis are for grains of all orientations side by side. In so low a symmetry the axes are the conductivity's principal ones, which are found anew at each doping and temperature.", "While one sign of carrier conducts, the coefficient depends on how the relaxation time changes with energy, and not on its length. The second set of values has scattering in proportion to the density of states, which in doped crystals missed measurements by more, nearly always falling short, and sometimes had the wrong sign.", "Doping only moves the Fermi level in the static crystal's bands, which is crude at 10²¹ per cm³. Phonon drag and polarons are left out, and whether the crystal can be so doped or so heated isn't calculated.", "The remaining notes are on the crystal's structure and ground state.", "The gap of a halide in r²SCAN is typically 25 to 35% too narrow, by our tests."], "caution": "Some of these results are doubtful; see the notes after them.", "values": {"net_doping_per_cm3": [1e+18, 1e+19, 1e+20, 1e+21], "seebeck_coefficient_microvolt_per_K": {"300 K": [830, 632, 433, 234], "600 K": [874, 676, 478, 278], "900 K": [899, 701, 502, 303]}, "seebeck_coefficient_with_scattering_by_density_of_states_microvolt_per_K": {"300 K": [790, 592, 394, 203], "600 K": [855, 656, 458, 259], "900 K": [887, 688, 490, 291]}, "seebeck_coefficient_by_axis_microvolt_per_K": {"best conducting": {"300 K": [824, 626, 427, 229], "600 K": [871, 673, 474, 275], "900 K": [898, 699, 501, 302]}, "second": {"300 K": [827, 629, 430, 232], "600 K": [879, 681, 482, 283], "900 K": [902, 704, 506, 306]}, "third": {"300 K": [840, 641, 442, 243], "600 K": [873, 674, 476, 276], "900 K": [898, 700, 501, 302]}}, "conductivity_over_relaxation_time_1e18_per_ohm_m_s": {"300 K": [0.0034, 0.034, 0.33, 3.2], "600 K": [0.0018, 0.018, 0.18, 1.7], "900 K": [0.0012, 0.011, 0.11, 1.1]}, "conductivity_over_relaxation_time_by_axis_1e18_per_ohm_m_s": {"best conducting": {"300 K": [0.0036, 0.036, 0.36, 3.4], "600 K": [0.0019, 0.019, 0.19, 1.8], "900 K": [0.0012, 0.012, 0.12, 1.1]}, "second": {"300 K": [0.0034, 0.034, 0.33, 3.2], "600 K": [0.0018, 0.018, 0.18, 1.7], "900 K": [0.0012, 0.012, 0.12, 1.1]}, "third": {"300 K": [0.0032, 0.032, 0.31, 3.0], "600 K": [0.0018, 0.018, 0.18, 1.7], "900 K": [0.0011, 0.011, 0.11, 1.1]}}, "fermi_level_below_the_valence_band_top_eV": {"300 K": [-0.19, -0.13, -0.07, -0.01], "600 K": [-0.45, -0.33, -0.21, -0.09], "900 K": [-0.72, -0.54, -0.36, -0.18]}, "conductivity_mass_in_electron_masses": {"300 K": [8.4, 8.4, 8.4, 8.9], "600 K": [16, 16, 16, 16], "900 K": [24, 24, 25, 25]}, "seebeck_mass_in_electron_masses": {"300 K": [14, 14, 13, 13], "600 K": [9.6, 9.5, 9.5, 9.2], "900 K": [7.7, 7.7, 7.7, 7.5]}, "highest_power_factor_over_relaxation_time_1e10_W_per_m_K2_s": {"300 K": 17, "600 K": 13, "900 K": 10}, "doping_at_that_power_factor_per_cm3": {"300 K": 1e+21, "600 K": 1e+21, "900 K": 1e+21}, "seebeck_coefficient_at_that_power_factor_microvolt_per_K": {"300 K": 234, "600 K": 278, "900 K": 303}, "gap_of_these_bands_eV": 6.37}, "structure": {"cell": {"a": 6.389, "b": 6.48, "c": 11.075, "beta": 125.08}, "sites": [["Rb", "4e", 0.259, 0.0378, 0.75], ["K", "2a", 0, 0, 0], ["In", "2d", 0.5, 0, 0.5], ["F", "4e", 0.2035, 0.0247, 0.2772], ["F", "4e", 0.2754, 0.6875, 0.0354], ["F", "4e", 0.3599, 0.2404, 0.0432]], "relaxed_in": "r²SCAN", "starting_structure": "a measured one from the Crystallography Open Database"}, "ground_state": {"method": "r²SCAN", "program": "dft", "energy_above_hull_meV_per_atom": 0, "magnetic_order": "none"}, "notes_on_the_results": {"notes": ["The holes are so heavy that they may hop rather than move in bands, which the calculation assumes.", "The bands have a gap of 6.37 eV, against a gap of 6.37 eV without spin–orbit coupling.", "Within 0.3 eV of their top, the valence bands have maxima at the zone-boundary point k = (0.5, 0, 0) (one valley, shared by 4 bands), at the zone-boundary point k = (0, 0.5, 0.5) (one valley, 0.02 eV lower), at the zone-boundary point k = (0, 0.5, 0.5) (one valley, shared by 2 bands, 0.03 eV lower), at the zone-boundary point k = (0, 0.5, 0.5) (one valley, shared by 2 bands, 0.11 eV lower) and further off at other points. Here k is in the reciprocal axes of the conventional cell. Valleys with a barrier of under 15 meV between them count as one. Where two bands cross, the interpolation can make the crossing look like a valley.", "The sums count the calculated bands' states within 1.2 eV of the band edges, with BoltzTraP2's limit on the Fermi function's argument (fd._FD_XMAX) set to 60. For the second set, our script finds the mean squared velocity at each energy in bins of 0.005 meV, on up to eight randomly shifted k-meshes.", "BoltzTraP2 interpolated the bands from 430 k-points that symmetry leaves distinct, and misses further points near the edges by about 1 meV. The crystal's lattice planes lie up to 9.1 Å apart, so each k-point near a band edge was put on a line of 12 across the zone, at right angles to those planes. As a check, the sums were repeated with lines of half as many, and with a Fourier series that is smoother from one line to the next, each time with other random shifts. That changes the given tables of Seebeck coefficients and conductivities by 4% or less, with a coefficient's size taken as at least 86 μV/K and at most 500.", "The highest power factor is sought among the dopings of 10¹⁷ to 10²¹ per cm³ that give the coefficient the carriers' own sign, and leave the Fermi level within 0.5 eV of the gap. At 300, 600 and 900 K it is still rising at one of those limits."]}, "run_times": {"this_property": ["r²SCAN+SOC single point with band energies, 3 runs (20 atoms, 24 k-points): from 31 s (bands at 35 k-points) to 1.9 min (bands at 114 k-points) on 16 vCPUs (Intel Xeon), summing to 3.1 min.", "r²SCAN+SOC single point with band energies, 2 runs (20 atoms, 24 k-points, bands at 147 k-points): 2.4 to 2.7 min each on 16 vCPUs (Intel Xeon).", "BoltzTraP2, band interpolation and Boltzmann transport, 3 runs (20 atoms, 30 bands): from 28 s (262 irreducible k-points) to 34 s (430 irreducible k-points) on 4 vCPUs (Intel Xeon), summing to 92 s.", "BoltzTraP2, band interpolation and search for valleys (20 atoms, 30 bands, 142 irreducible k-points): 2 s on 4 vCPUs (Intel Xeon).", "Together these used 2.3 vCPU-hours."]}}